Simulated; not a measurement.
{"formula": "Ba4Ag3Ge20", "space_group": "Pm-3n", "property": "relaxed structure and ground state", "method": {"name": "BLYP", "program": "dft", "in_general": "The crystal is relaxed with density functional theory in a plane-wave PAW code, using BLYP, a GGA functional, with spin. DFT starts from a learned potential's guess (PET-MAD or PET-OMat) where that lies near the starting structure, and from the starting structure too where the guess goes far. A few collinear magnetic orders are tried wherever a moment survives, and the relaxation keeps the starting symmetry unless such an order lowers it. All this is at 0 K, for perfectly ordered crystals, without zero-point energy, spin–orbit coupling, a Hubbard U or long-range dispersion forces."}, "structure": {"cell": {"a": 11.279}, "sites": [["Ba", "2a", 0, 0, 0], ["Ba", "6c", 0.25, 0, 0.5], ["Ag", "6d", 0.25, 0.5, 0], ["Ge", "16i", 0.1827, 0.1827, 0.1827], ["Ge", "24k", 0, 0.1146, 0.3074]], "relaxed_in": "BLYP", "starting_structure": "a calculated one from the Materials Project", "before_relaxation": {"space_group": "Pm-3n", "cell": {"a": 11.02}, "sites": [["Ba", "2a", 0, 0, 0], ["Ba", "6c", 0.25, 0, 0.5], ["Ag", "6d", 0.25, 0.5, 0], ["Ge", "16i", 0.1829, 0.1829, 0.1829], ["Ge", "24k", 0, 0.1152, 0.3073]]}}, "values": {"volume_Å3_per_atom": 26.57, "density_g_per_cm3": 5.38, "formation_energy_eV_per_atom": -0.244, "band_gap_eV": 0.0, "magnetic_order": "none"}, "notes_on_the_results": {"notes": ["Relaxed Ba₄Ag₃Ge₂₀: space group Pm-3n, 54 atoms in the primitive cell, 26.57 Å³ per atom, 5.38 g/cm³", "Neighbours: Ba1 has 20 Ge (8 at 3.57 and 12 at 3.70 Å). Ba2 has 16 Ge (8 at 3.79 and 8 at 4.20 Å) and 4 Ag at 3.99 Å [4 more Ge at 4.39 Å]. Ag has 4 Ge at 2.66 Å and 4 Ba at 3.99 Å. Ge1 has 4 Ge (3 at 2.61 and 1 at 2.63 Å), 4 Ba (1 at 3.57 and 3 at 4.20 Å) and 3 Ag at 4.20 Å [6 more Ge at 4.12 to 4.18 Å]. Ge2 has 3 Ge (1 at 2.59 and 2 at 2.61 Å), 1 Ag at 2.66 Å and 3 Ba (1 at 3.70 and 2 at 3.79 Å) [1 more Ba at 4.39 Å].", "Formation energy: −0.244 eV per atom, from bcc Ba (space group Im-3m), fcc Ag (space group Fm-3m) and Ge (space group Fd-3m).", "Magnetism: no moments survive from a start with parallel spins.", "Band gap (BLYP): none, so it is a metal. Its Fermi level lies about 0.2 eV below a gap of about 0.4 eV, with 2 holes between them for every 54 atoms. The density of states at the Fermi level, averaged over about 0.1 eV, is 0.34 per eV per atom."]}, "run_times": {"this_calculation": ["The learned potential PET-MAD, first guess at the structure, which DFT may not use (54 atoms): 9 s on 4 vCPUs (AMD EPYC).", "BLYP single point, 3 runs (54 atoms): from 22 s (32 k-points, spin-polarised, light settings) to 29 s (5×5×5 k-mesh) on 16 vCPUs, summing to 79 s.", "BLYP single point (54 atoms, 32 k-points, light settings): 25 s on 4 vCPUs (AMD EPYC).", "BLYP relaxation (54 atoms, 32 k-points, 5 steps): 30 s on 16 vCPUs (AMD EPYC).", "BLYP single point with band energies (54 atoms, 32 k-points, bands at 19 k-points): 46 s on 16 vCPUs (AMD EPYC).", "Together these used 44 vCPU-minutes."]}}